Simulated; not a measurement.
{"formula": "GdPd", "space_group": "Cmcm", "property": "relaxed structure and ground state", "method": {"name": "vdW-DF3-opt2", "program": "VASP 6.6.1", "in_general": "The crystal is relaxed with density functional theory in VASP, a plane-wave PAW code, using vdW-DF3-opt2, a nonlocal van der Waals functional, with spin. DFT starts from a learned potential's guess (PET-MAD or PET-OMat) where that lies near the starting structure, and from the starting structure too where the guess goes far. A few collinear magnetic orders are tried wherever a moment survives, and the relaxation keeps the starting symmetry unless such an order lowers it. All this is at 0 K, for perfectly ordered crystals, without zero-point energy, spin–orbit coupling or a Hubbard U. VASP gives the energies, forces and stresses, and our own optimiser moves the atoms and the cell, with the stress corrected for the finite cutoff."}, "caution": "Some of these results are doubtful; see the notes after them.", "structure": {"cell": {"a": 3.746, "b": 10.641, "c": 4.527}, "sites": [["Gd", "4c", 0, 0.1372, 0.25], ["Pd", "4c", 0, 0.4129, 0.25]], "relaxed_in": "vdW-DF3-opt2", "starting_structure": "a measured one from the Crystallography Open Database", "before_relaxation": {"space_group": "Cmcm", "cell": {"a": 3.736, "b": 10.55, "c": 4.548}, "sites": [["Gd", "4c", 0, 0.14, 0.25], ["Pd", "4c", 0, 0.415, 0.25]]}}, "values": {"volume_Å3_per_atom": 22.56, "density_g_per_cm3": 9.7, "formation_energy_eV_per_atom": -0.887, "band_gap_eV": 0.0, "magnetic_order": "antiferromagnetic", "net_spin_moment_μB_per_formula_unit": 0.0, "largest_atomic_spin_moment_μB": 6.96}, "measured": ["Measured at an unlisted temperature: a = 3.736 Å, b = 10.550 Å and c = 4.548 Å (Comptes Rendus Hebdomadaires des Seances de l'Academie des Sciences, Serie B 266, 1483, 1968; COD 1522695). The relaxed volume is 0.7% larger. In the measured cell, the relaxed fractional coordinates put every atom within 0.03 Å of its measured place."], "notes_on_the_results": {"notes": ["Relaxed GdPd: space group Cmcm, 4 atoms in the primitive cell, 22.56 Å³ per atom, 9.70 g/cm³", "Neighbours: Gd has 7 Pd (1 at 2.93, 4 at 2.99 and 2 at 3.03 Å) and 8 Gd (2 at 3.69, 2 at 3.75 and 4 at 3.79 Å). Pd has 2 Pd at 2.93 Å and 7 Gd (1 at 2.93, 4 at 2.99 and 2 at 3.03 Å).", "Formation energy: −0.887 eV per atom, from hcp Gd (space group P6_3/mmc, antiferromagnetic in vdW-DF3-opt2, unlike the real metal) and fcc Pd (space group Fm-3m, ferromagnetic in vdW-DF3-opt2, unlike the real metal).", "Magnetism: undecided, since the lowest states are too close to rank with confidence. One has a net moment of 7.2 μB per formula unit, and the results here are for another, which is antiferromagnetic, with no net moment. Spins are opposed in all of the Gd–Gd pairs at 3.69 Å and in all at 3.75 Å. The spins form (110) layers 1.0 to 2.6 Å apart, two up and two down. The moments within atomic spheres, whose radii are about 0.4 of each atom's shortest bond and so grow with it, are Gd ±6.96 μB.", "This is the lowest state found from nine collinear starts. On the structure relaxed from parallel spins, rougher runs with fewer k-points give the states these energies in meV per Gd, by the share of Gd–Gd pairs that are opposed: this order (all at 3.69 Å, all at 3.75 Å, half at 3.79 Å and half at 5.64 Å), −4.0; all at 3.69 Å, none at 3.75 Å, all at 3.79 Å and none at 5.64 Å, −2.7; half at 3.69 Å, all at 3.75 Å, half at 3.79 Å and half at 5.64 Å, −2.2; none at 3.69 Å, none at 3.75 Å, all at 3.79 Å and all at 5.64 Å, −0.5; parallel, 0. With the full k-points, and relaxed only where that promised a gain, this state lies 4.5 meV per Gd below parallel spins. This order promised next to none, so its structure is the one to which the parallel start relaxed. The list leaves out further states, from −0.2 up.", "Band gap (vdW-DF3-opt2): none, so it is a metal. The density of states at the Fermi level, averaged over about 0.1 eV, is 0.77 per eV per atom."]}, "run_times": {"this_calculation": ["VASP, vdW-DF3-opt2 single point, 13 runs (spin-polarised): from 42 s (4 atoms, 240 k-points, light settings) to 20 min (8 atoms, 640 k-points) on 16 vCPUs, summing to 48 min.", "The learned potential PET-OMat, finite-difference Hessian to precondition DFT's relaxation, 3 runs (4 atoms): 8 to 9 s each on 4 vCPUs (Intel Xeon), summing to 26 s.", "VASP, vdW-DF3-opt2 relaxation, 3 runs (4 atoms, spin-polarised): from 5.6 min (216 k-points, 4 steps) to 8.5 min (1,280 k-points, 3 steps) on 16 vCPUs (AMD EPYC), summing to 22 min.", "VASP, vdW-DF3-opt2 single point with band energies (8 atoms, 640 k-points, bands at 198 k-points, spin-polarised): 28 min on 16 vCPUs (AMD EPYC).", "Together these used 26 vCPU-hours."]}}